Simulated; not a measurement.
{"formula": "Y6PdSe3S2", "space_group": "C2/m", "property": "electric field gradients and quadrupole couplings", "method": {"name": "r²SCAN", "program": "dft", "known_error": "In our tests on 74 crystals, 83 quadrupole couplings of various elements lay typically 10% from the measured ones, and within 25% four times in five, though small ones can be far off."}, "notes": ["The gradients are for atoms at rest. Vzz is the tensor's principal value of largest size. A coupling is the size of eQVzz/h, for the isotope's tabulated quadrupole moment Q (Stone, IAEA, INDC(NDS)-0833, 2021). A site's number counts its element's sites in the structure's order."], "caution": "Some of these results are doubtful; see the notes after them.", "structure": {"cell": {"a": 17.702, "b": 3.974, "c": 8.148, "beta": 103.7}, "sites": [["Y", "4i", 0.1652, 0, 0.0951], ["Y", "4i", 0.1704, 0, 0.5724], ["Y", "4i", 0.4966, 0, 0.7606], ["Pd", "2a", 0, 0, 0], ["Se", "2c", 0, 0, 0.5], ["Se", "4i", 0.3316, 0, 0.169], ["S", "4i", 0.3311, 0, 0.6633]], "relaxed_in": "r²SCAN", "starting_structure": "a calculated one from the Alexandria database"}, "values": {"sites": {"Y1": {"Vzz_1e21_V_per_m2": -5.66, "asymmetry": 0.14}, "Y2": {"Vzz_1e21_V_per_m2": 0.66, "asymmetry": 0.52}, "Y3": {"Vzz_1e21_V_per_m2": 3.53, "asymmetry": 0.56}, "Pd": {"Vzz_1e21_V_per_m2": null}, "Se1": {"Vzz_1e21_V_per_m2": 2.51, "asymmetry": 0.47}, "Se2": {"Vzz_1e21_V_per_m2": 1.43, "asymmetry": 0.32}, "S": {"Vzz_1e21_V_per_m2": -0.45, "asymmetry": 0.78, "Vzz_axis": "at 31° to its shortest bond (to Y)", "isotope": "33S", "quadrupole_coupling_size_MHz": 0.747, "highest_NQR_line_MHz": 0.41}}}, "ground_state": {"method": "r²SCAN", "program": "dft", "energy_above_hull_meV_per_atom": 17, "magnetic_order": "none"}, "notes_on_the_results": {"notes": ["In 10²¹ V/m², Vzz comes out as −10.2 (asymmetry 0.20) at Pd. That isn't given as a value, since it's what is left of large parts that cancel, on which our codes have disagreed.", "By Löwdin's projections, S's p orbital along the axis of Vzz holds 1.57 electrons, and the two across it 1.57 each on average. These counts move charge from anions to cations, so they compare only between sites with like neighbours, and to about 0.03 electron. In our tests an imbalance of under 0.2 electron followed the gradient poorly.", "At Y1, Y2, Y3, Se1 and Se2, a coarser mesh of k-points may change the gradient by up to a quarter, or by 0.04 × 10²¹ V/m² where it is small."]}, "run_times": {"this_property": ["r²SCAN single point with electric field gradients, 2 runs (12 atoms): 15 s (405 k-points) and 22 s (756 k-points) on 16 vCPUs (AMD EPYC).", "r²SCAN single point (12 atoms, 405 k-points): 21 s on 16 vCPUs (AMD EPYC).", "Together these used 15 vCPU-minutes."]}}